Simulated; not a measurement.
{"formula": "C9H10Cl2CuN2", "space_group": "P-1", "property": "Bader charges", "method": {"name": "r²SCAN+rVV10, with Bader's analysis of the density", "program": "our DFT code", "known_error": "In our tests on over 100 crystals, our DFT code's and VASP's mean charges of an element differed by 0.01 e in the median, and by about 0.3 e at most, in perchlorates, where our DFT code's match a calculation with all the electrons."}, "notes": ["Sites are numbered by element in the order of the structure's list, and are given only where an element's atoms differ by 0.05 e or more.", "A Bader charge is not an oxidation state: in a salt it's usually smaller, and in an alloy it also counts how the atoms share the space.", "Our own script averages the atoms' charges, and gives any maximum of the density on a bond between two like atoms of a non-metal or metalloid to those atoms.", "The remaining notes are on the crystal's structure and ground state.", "r²SCAN binds monovalent Cu in halides too weakly against divalent Cu and the metal, by 0.3 to 0.5 eV for each Cu atom in our tests against measurement. So it makes the real CuCl, CuBr and CuI unstable, and halides with less Cu too stable.", "Without a U, the gap in r²SCAN+rVV10 of a compound with moments on an open d shell can be several times too narrow.", "r²SCAN+rVV10 can choose the wrong magnetic order, or give one to a crystal that really has none."], "values": {"mean_charges_e": {"N": -1.31, "H": 0.1, "Cu": 1.02, "C": 0.21, "Cl": -0.64}, "charges_of_unlike_sites_e": {"H1": 0.12, "H2": 0.14, "H3": 0.07, "H4": 0.08, "H5": 0.08, "H6": 0.12, "H7": 0.06, "H8": 0.06, "H9": 0.1, "H10": 0.11, "C1": 0.68, "C2": 0.49, "C3": 0.01, "C4": 0.34, "C5": -0.06, "C6": -0.08, "C7": -0.01, "C8": 0.55, "C9": 0.0}, "mean_basin_volumes_Å3": {"N": 12.3, "H": 6.2, "Cu": 13.1, "C": 9.9, "Cl": 33.3}}, "structure": {"cell": {"a": 8.037, "b": 8.083, "c": 8.806, "alpha": 103.85, "beta": 101.65, "gamma": 101.06}, "sites": [["N", "2i", 0.0594, 0.2812, 0.0497], ["N", "2i", 0.2593, 0.7295, 0.1022], ["H", "2i", 0.0808, 0.7311, 0.4173], ["H", "2i", 0.1489, 0.3211, 0.8522], ["H", "2i", 0.1607, 0.3416, 0.3769], ["H", "2i", 0.1516, 0.0506, 0.2011], ["H", "2i", 0.3358, 0.359, 0.0956], ["H", "2i", 0.3939, 0.7844, 0.5596], ["H", "2i", 0.3948, 0.4206, 0.3912], ["H", "2i", 0.3878, 0.1207, 0.2113], ["H", "2i", 0.3793, 0.1974, 0.6004], ["H", "2i", 0.4803, 0.2388, 0.8969], ["Cu", "2i", 0.1646, 0.7423, 0.8817], ["C", "2i", 0.0391, 0.296, 0.9053], ["C", "2i", 0.137, 0.7214, 0.1876], ["C", "2i", 0.1813, 0.7379, 0.3519], ["C", "2i", 0.2316, 0.2991, 0.142], ["C", "2i", 0.2691, 0.3318, 0.3225], ["C", "2i", 0.2653, 0.1556, 0.218], ["C", "2i", 0.3575, 0.7693, 0.4309], ["C", "2i", 0.4275, 0.756, 0.1772], ["C", "2i", 0.4822, 0.7787, 0.3429], ["Cl", "2i", 0.1595, 0.9384, 0.745], ["Cl", "2i", 0.3123, 0.5743, 0.7546]], "relaxed_in": "r²SCAN+rVV10", "starting_structure": "a measured one from the Crystallography Open Database"}, "ground_state": {"method": "r²SCAN+rVV10", "program": "our DFT code", "energy_above_hull_meV_per_atom": 282, "magnetic_order": "antiferromagnetic"}, "notes_on_the_results": {"notes": ["The basins leave out 3% of the cell, where the density is under 0.001 electrons per bohr³.", "The remaining notes are on the crystal's structure and ground state.", "Its volume ends 10% smaller and its cell's b ends 7% shorter than in the measured structure from which it began. The calculation leaves out thermal and zero-point expansion."]}, "run_times": {"this_property": ["Our DFT code, r²SCAN+rVV10 single point with Bader charges (48 atoms, 96 k-points, spin-polarised): 3.6 min on 16 vCPUs (AMD EPYC)."]}}